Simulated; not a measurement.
{"formula": "Ca2ZnAl7", "space_group": "P-4m2", "property": "optical response and colour of a metal", "method": {"name": "r²SCAN", "program": "dft", "known_error": "In our tests on 21 metals, its reflectance near 633 nm missed the measured one by 4 percentage points in the median, but by 19 to 28 in copper, TiN and AuAl₂, and in an earlier test by 38 in VN."}, "notes": ["The spectrum is that of independent particles, without local fields or spin–orbit coupling. The free electrons' damping isn't calculated, but taken as 0.1 eV. The transitions between bands are smeared by 0.1 eV, and their lifetimes, which would smooth peaks and dips, are left out.", "A reflectance is a flat surface's at normal incidence, and the colour is that of its mirror reflection in daylight. They and ε are means over polarisations. The film is free-standing and has that mean ε, and the sunlight is AM1.5G. The sphere is far smaller than the wavelength, and a value for a range is a mean over photon energy.", "The lowest plasmon is taken as the first energy at which ε₁ rises through zero with an ε₂ under 2, or under 5 if that zero is sharp. The strongest peak of energy loss can lie far higher. Over 8 eV ε₁ often grazes zero, so the plasmon can be many eV wide, and another zero could have counted. Its energy hasn't been tested against measurement."], "caution": "The crystal's structure or ground state is in some doubt; see the notes after the results.", "structure": {"cell": {"a": 4.274, "c": 11.253}, "sites": [["Ca", "2g", 0, 0.5, 0.245], ["Zn", "1a", 0, 0, 0], ["Al", "1b", 0.5, 0.5, 0], ["Al", "1c", 0.5, 0.5, 0.5], ["Al", "1d", 0, 0, 0.5], ["Al", "2g", 0, 0.5, 0.6399], ["Al", "2g", 0, 0.5, 0.8662]], "relaxed_in": "r²SCAN", "starting_structure": "a calculated one from the Alexandria database"}, "values": {"unscreened_plasma_energy_of_free_electrons_eV": 4.29, "least_unscreened_plasma_energy_over_polarisations_eV": 2.14, "polarisation_of_plasmon_and_onset": "across c", "lowest_plasmon_eV": 13.36, "interband_onset_eV": null, "reflectance_percent": {"450 nm": 68, "550 nm": 61, "633 nm": 60, "650 nm": 59}, "permittivity_at_633_nm": {"ε1": 8.6, "ε2": 36}, "interband_ε2": {"0.5 eV": 36, "0.75 eV": 30, "1 eV": 23, "1.25 eV": 22, "1.5 eV": 22, "2 eV": 36, "3 eV": 21, "5 eV": 4.0}, "colour_CIELAB": {"L*": 82, "a*": 2, "b*": -5, "C*": 6}, "sunlight_absorbed_by_an_opaque_piece_percent": 39, "daylight_through_a_10_nm_film_percent": 12, "width_of_hyperbolic_range_eV": 0.0, "absorption_of_a_small_sphere_in_water_um2_per_um3": {"400 to 700 nm": 7.9, "700 to 1350 nm": 4.7}, "mean_interband_ε2_from_800_to_2500_nm": 26}, "ground_state": {"method": "r²SCAN", "program": "dft", "energy_above_hull_meV_per_atom": 29, "magnetic_order": "none"}, "notes_on_the_results": {"notes": ["The free electrons' plasma energy is 4.29 eV (5.0 across c and 2.1 along c). The plasmon is given for light polarised across c, where the crystal conducts best. That polarisation's ε₁ first rises through zero at 1.26 eV, but with an ε₂ of 20 that is too damped to count as a plasmon. The lowest zero that is sharp, or has little loss, is the plasmon at 13.36 eV.", "Up to 8 eV, the mean ε₂ of the transitions between bands has a local peak of 36 at 2.0 eV. For light polarised across c, the ε₂ of the transitions between bands is already over 1 at 0.3 eV, the lowest energy that is looked at, so no onset is given. A clear window, in which it stays under 1 just above the plasmon, is looked for only where the plasmon lies under 5 eV.", "At 633 nm, depending on the polarisation, it reflects 59% across c and 62% along c, a contrast of 3 points.", "Between 0.5 and 5 eV, a small sphere of it in water absorbs with its most prominent peak at 1.44 eV, where its cross-section for each volume is 5.8 μm² per μm³ and ε is 4.1 + 18i for the polarisation that absorbs most. By 5 eV that cross-section has risen further, to 80. The sphere's plasmon needs ε₁ near −3.5 and a small ε₂.", "From 0.3 eV, the lowest energy that is looked at, to 1.26 eV, ε₁ is negative for one polarisation and positive for another. But to count as hyperbolic it has to be larger in size than ε₂ in both, and no such range is 0.05 eV wide. Within that stretch it comes nearest at 0.62 eV, where ε is −41 + 50i across c and 22 + 26i along c.", "The remaining notes are on the crystal's structure and ground state.", "The crystal lies 29 meV per atom above another structure of this formula, one built by analogy with a form of Ca₂AuGa₇, in space group P4mm."]}, "run_times": {"this_property": ["r²SCAN single point with independent-particle optics (10 atoms, 294 k-points, 147-point k-mesh for the optics, 98 bands, k·p interpolation between the k-points): 62 s on 4 vCPUs (AMD EPYC)."]}}